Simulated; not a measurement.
{"formula": "CdIn4P4Se", "space_group": "R3m", "property": "surface energy and band edges", "of": {"face": "(1 0 -1 1)", "terminations": ["Se, with In at 0.18 Å beneath it as cut", "In, with P at 0.18 Å and Cd at 0.73 Å beneath it as cut"]}, "method": {"name": "r²SCAN+rVV10 on a slab", "program": "dft"}, "notes": ["The cut breaks 6.9 In–P (2.54 to 2.55 Å) and 2.8 Cd–Se (2.66 Å) bonds per nm², for the two new faces together.", "The slab's two sides differ, so its energy and stress are their means, and any pair of numbers is in the order of the terminations.", "The slab is bare and stoichiometric. A learned potential (PET-OMat) chose its cut."], "caution": "Some of these results are doubtful; see the notes after them.", "values": {"mean_surface_energy_J_per_m2": null, "ionisation_energy_eV": null, "electron_affinity_eV": null}, "structure": {"cell": {"a": 4.178, "c": 51.618}, "sites": [["Cd", "3a", 0, 0, 0], ["In", "3a", 0, 0, 0.1957], ["In", "3a", 0, 0, 0.3977], ["In", "3a", 0, 0, 0.5945], ["In", "3a", 0, 0, 0.7967], ["P", "3a", 0, 0, 0.0484], ["P", "3a", 0, 0, 0.2455], ["P", "3a", 0, 0, 0.4475], ["P", "3a", 0, 0, 0.8464], ["Se", "3a", 0, 0, 0.645]], "relaxed_in": "r²SCAN+rVV10", "starting_structure": "a calculated one, made by putting other elements into a structure from the Materials Project or the Crystallography Open Database and relaxing it with the learned potential PET-OMat", "slab": {"atoms": 100, "thickness_A": 18.0, "surface_cell": {"a": 8.36, "b": 17.37, "gamma": 96.9}}}, "ground_state": {"method": "r²SCAN+rVV10", "program": "dft", "energy_above_hull_meV_per_atom": 11, "magnetic_order": "none"}, "notes_on_the_results": {"notes": ["As cut, the slab has an electric field inside, from a polar cut or from charge that passes between its sides, and it wasn't relaxed. Another termination of this face needn't have one. Such a field tilts a slab's levels, and makes its energy depend on its thickness. So its figures are unreliable, and none is given as a value.", "The remaining notes are on the crystal's structure and ground state.", "At its size, the gap in r²SCAN+rVV10 is typically 20 to 40% too narrow, by our tests, and can be under half the real one."], "on_the_method": {"known_error": "None applies, since it gives no value."}}, "run_times": {"this_property": ["The learned potential PET-OMat, first guess at the structure, which DFT may not use (10 atoms): 9 s on 4 vCPUs (AMD EPYC).", "The learned potential PET-OMat, screening and relaxations of candidate slabs, 4 runs (at most 128 atoms): from 34 s (1 face) to 5.7 min (14 faces) on 16 vCPUs, summing to 8.6 min.", "r²SCAN+rVV10 relaxation in a fixed cell (50 atoms, 8 k-points, cell with vacuum, 4 steps): 6 s on one H100 GPU.", "r²SCAN+rVV10 relaxation in a fixed cell (80 atoms, 8 k-points, cell with vacuum, 6 steps): 2.7 min on 16 vCPUs (AMD EPYC).", "r²SCAN+rVV10 single point, 3 runs: from 31 s (10 atoms, 112 k-points) to 3.8 min (50 atoms, 8 k-points, cell with vacuum) on 4 vCPUs (Intel Xeon), summing to 5.0 min.", "r²SCAN+rVV10 single point, 4 runs: from 37 s (20 atoms, 56 k-points) to 2.0 min (80 atoms, 7 k-points, cell with vacuum) on 16 vCPUs, summing to 4.7 min.", "r²SCAN+rVV10 single point, 2 runs: 7 s (40 atoms, 104 k-points, cell with vacuum) and 7 s (20 atoms, 416 k-points) on one H100 GPU.", "r²SCAN+rVV10 single point with band energies, 2 runs (80 atoms, cell with vacuum): 3.2 min (8 k-points, bands at 17 k-points) and 3.6 min (7 k-points, bands at 15 k-points) on 16 vCPUs (AMD EPYC).", "HSE06 single point with band energies (10 atoms, 100 k-points, bands at 1 k-point): 37 s on 16 vCPUs (AMD EPYC).", "r²SCAN+rVV10 single point with band energies (10 atoms, 100 k-points, bands at 1 k-point): 10 s on 4 vCPUs (AMD EPYC).", "r²SCAN+rVV10 single point, 16 runs: from 17 s (50 atoms, 3 k-points, cell with vacuum) to 9.1 min (100 atoms, 28 k-points, cell with vacuum) on 16 vCPUs (AMD EPYC), summing to 41 min.", "r²SCAN+rVV10 single point (20 atoms, 15 k-points, cell with vacuum): 29 s on 4 vCPUs (AMD EPYC).", "HSE06 single point, 3 runs (cell with vacuum): from 68 s (20 atoms, 15 k-points) to 2.6 min (50 atoms, 4 k-points) on 16 vCPUs (AMD EPYC), summing to 6.4 min.", "r²SCAN+rVV10 relaxation in a fixed cell, 5 runs (cell with vacuum): from 27 s (20 atoms, 24 k-points, 6 steps) to 2.0 min (80 atoms, 6 k-points, 5 steps) on 16 vCPUs (AMD EPYC), summing to 5.4 min.", "Together these used 21 vCPU-hours and 20 s of an H100.", "These runs were for 7 cuts of its faces together."]}}